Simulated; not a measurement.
{"formula": "C14H10O4N2", "space_group": "P-1", "property": "spin–orbit splittings at the band edges", "method": {"name": "r²SCAN with spin–orbit coupling", "program": "dft", "known_error": "In our tests on 11 semiconductors with no atom heavier than tellurium, r²SCAN's split-off energies were typically 5% under the measured ones (in Carrier and Wei, arXiv:cond-mat/0403409), while its gaps are usually too narrow, and its spin splittings have had only one test against measurement (Sakano et al., arXiv:1205.3005)."}, "notes": ["The bands, and so the gap, were made self-consistent with spin–orbit coupling, with no atom moved.", "The crystal has an inversion, which with time reversal keeps every level twofold, so no band's spins are split.", "Coordinates of k are in the reciprocal axes of the conventional cell."], "caution": "The crystal's structure or ground state is in some doubt; see the notes after the results.", "structure": {"cell": {"a": 3.623, "b": 6.133, "c": 12.697, "alpha": 79, "beta": 88.36, "gamma": 86.21}, "sites": [["C", "2i", 0.0492, 0.4522, 0.2315], ["C", "2i", 0.0986, 0.5626, 0.1258], ["C", "2i", 0.1326, 0.5537, 0.3155], ["C", "2i", 0.238, 0.7751, 0.104], ["C", "2i", 0.2725, 0.7645, 0.2941], ["C", "2i", 0.3259, 0.8746, 0.1879], ["C", "2i", 0.3712, 0.8714, 0.3831], ["H", "2i", 0.061, 0.711, 0.7538], ["H", "2i", 0.0932, 0.4701, 0.3977], ["H", "2i", 0.2771, 0.8565, 0.0213], ["H", "2i", 0.3567, 0.8467, 0.5365], ["H", "2i", 0.4373, 0.0377, 0.1728], ["O", "2i", 0.2724, 0.7672, 0.479], ["O", "2i", 0.4643, 0.9548, 0.632], ["N", "2i", -0.0011, 0.5555, 0.9529]], "relaxed_in": "r²SCAN+rVV10", "starting_structure": "a measured one from the Crystallography Open Database"}, "values": {"r²SCAN_gap_without_the_coupling_eV": 1.77, "r²SCAN_gap_with_the_coupling_eV": 1.77, "valence_top_at": "zone-boundary point k = (0.5, 0, 0)", "conduction_bottom_at": "zone-boundary point k = (0.5, 0.5, 0.5)", "valence_spin_splitting_meV": 0, "valence_spin_splitting_coefficient_α_eV_Å": 0, "conduction_spin_splitting_meV": 0, "conduction_spin_splitting_coefficient_α_eV_Å": 0}, "ground_state": {"method": "r²SCAN+rVV10", "program": "dft", "energy_above_hull_meV_per_atom": 247, "magnetic_order": "none"}, "notes_on_the_results": {"notes": ["Without the coupling, neither edge is a threefold level that lies clear of the other bands, so no split-off energy is given.", "The remaining notes are on the crystal's structure and ground state.", "Its volume ends 7% smaller than in the measured structure from which it began. The calculation leaves out thermal and zero-point expansion.", "In our tests on crystals of molecules, so narrow a gap in r²SCAN+rVV10 was typically 25 to 40% narrower than HSE06's, which may itself be too narrow."]}, "run_times": {"this_property": ["r²SCAN single point, 2 runs (30 atoms): 3 s (40 k-points) and 14 s (160 k-points) on 16 vCPUs.", "r²SCAN single point with band energies, 2 runs (30 atoms, 40 k-points): 12 s (bands at 59 k-points) and 14 s (bands at 144 k-points) on 16 vCPUs (Intel Xeon).", "r²SCAN+SOC single point with band energies (30 atoms, 40 k-points, with a search for the band edges over many further k-points): 14 s on 16 vCPUs (AMD EPYC).", "Together these used 15 vCPU-minutes."]}}